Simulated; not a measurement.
{"formula": "Er6CoBr10", "space_group": "P-1", "property": "magnetic ground state among collinear orders", "method": {"name": "r²SCAN+rVV10", "program": "our DFT code", "known_error": "On insulators without a U in our tests, it told rightly whether a magnet has a net moment or is an antiferromagnet in 124 of 135, missed measured ordered moments by 0.4 μB on average, and gave an order to 9 of 22 that really have none. Its competing phases and elements may have used one too. Put on one zero, their energies agreed within 0.13 meV per atom in nine of ten, but about one magnetic run in fifty ended in another state."}, "notes": ["The moments are spins alone, and a site's is that within a sphere whose radius is about 0.4 of its atom's shortest bond.", "A label such as Er1 counts that element's sites, in the structure's order.", "Er is calculated as trivalent, with its 4f electrons held in the core, so their moment and levels are left out. Its PAW file is pslibrary's, regenerated with an added f projector that was set by agreement with VASP."], "caution": "Some of these results are doubtful; see the notes after them.", "values": {"magnetic_order_without_4f_moments": "ferromagnetic", "kind_of_order_is_decided_in_this_method": false, "net_moment_without_4f_moments_μB_per_formula_unit": 1.0, "magnetisation_without_4f_moments_T": 0.024, "site_moments_without_4f_moments_μB": {"Er1": 0.07, "Er2": 0.05, "Er3": 0.04, "Co": -0.29}, "list_of_orders": [{"order": "spins opposed in none of the Co–Co pairs at 7.11 Å, none at 8.77 Å and all at 8.92 Å", "energy_meV_per_magnetic_atom": -0.2}, {"order": "spins opposed in none of the Co–Co pairs at 7.11 Å, all at 8.77 Å and all at 8.92 Å", "energy_meV_per_magnetic_atom": -0.2}, {"order": "parallel spins", "energy_meV_per_magnetic_atom": 0}, {"order": "spins opposed in none of the Co–Co pairs at 7.11 Å, all at 8.77 Å and none at 8.92 Å", "energy_meV_per_magnetic_atom": 0.3}, {"order": "spins opposed in all of the Co–Co pairs at 7.11 Å, none at 8.77 Å and all at 8.92 Å", "energy_meV_per_magnetic_atom": 1.3}]}, "structure": {"cell": {"a": 7.11, "b": 8.77, "c": 8.919, "alpha": 108.28, "beta": 97.33, "gamma": 105.54}, "sites": [["Er", "2i", 0.0289, 0.7131, 0.9134], ["Er", "2i", 0.1201, 0.0433, 0.7517], ["Er", "2i", 0.3629, 0.1362, 0.1775], ["Co", "1a", 0, 0, 0], ["Br", "2i", 0.088, 0.3739, 0.8204], ["Br", "2i", 0.2064, 0.7325, 0.6442], ["Br", "2i", 0.2656, 0.0899, 0.4661], ["Br", "2i", 0.3597, 0.4648, 0.2771], ["Br", "2i", 0.4499, 0.8141, 0.0893]], "relaxed_in": "r²SCAN+rVV10", "starting_structure": "a calculated one from the Materials Project"}, "ground_state": {"method": "r²SCAN+rVV10", "program": "our DFT code", "energy_above_hull_meV_per_atom": 0}, "notes_on_the_results": {"notes": ["By their coarse meshes of k-points, the list's energies can be several meV off.", "The magnetic order is undecided, since the lowest states are too close to rank with confidence. One of them has opposed spins and no net moment, and the values are for another. The opposed moments on Co are too small to count in the order's name, and over 0.5 μB they would make it ferrimagnetic.", "This is the lowest state found from 13 collinear starts. The list's distances and energies, per Co, are from rougher runs with fewer k-points, on the structure relaxed from parallel spins. The differences below zero are too small for those runs to tell, and weren't followed up. Most of the moment lies outside the spheres of the atoms that count as magnetic, so these energies aren't couplings between those atoms' spins. The gap depends on the order: in r²SCAN+rVV10 and on the same k-points, another state, with opposed spins and no net moment, has a gap that is 0.11 eV wider. The list leaves out further states, from +1.5 up.", "In r²SCAN+rVV10, a gap as narrow as this crystal's is often half the real one, or less."]}}